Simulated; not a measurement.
{"formula": "Cs2TaI6", "space_group": "Fm-3m", "property": "magnetic ground state among collinear orders", "method": {"name": "r²SCAN+rVV10", "program": "dft", "known_error": "On insulators without a U in our tests, it told rightly whether a magnet has a net moment or is an antiferromagnet in 124 of 135, missed measured ordered moments by 0.4 μB on average, and gave an order to 9 of 22 that really have none. Its competing phases and elements may have used any of our builds. Put on one zero, their energies agreed within 0.13 meV per atom in nine of ten, but about one magnetic run in fifty ended in another state."}, "notes": ["The moments are spins alone, and a site's is that within a sphere whose radius is about 0.4 of its atom's shortest bond. That holds only a third to three quarters of a 4d or 5d ion's spin.", "The values with spin–orbit coupling rest on a further run, with no atom moved and the spins started along c. All the others leave it out.", "Without a U, the gap in r²SCAN+rVV10 of a compound with moments on an open d shell can be several times too narrow.", "The magnetic orders were compared without spin–orbit coupling, which is strong on Ta, and can change which is lowest."], "caution": "Some of these results are doubtful; see the notes after them.", "values": {"magnetic_order": "ferromagnetic", "kind_of_order_is_decided_in_this_method": true, "net_moment_μB_per_formula_unit": 1.0, "magnetisation_T": 0.031, "site_moments_μB": {"Ta": 0.69}, "with_spin_orbit": {"sizes_of_spin_moments_μB": {"Ta": 0.68}, "net_spin_moment_μB_per_formula_unit": 0.98}, "without_it_on_the_same_k_points": {"sizes_of_spin_moments_μB": {"Ta": 0.69}, "net_spin_moment_μB_per_formula_unit": 1.0}, "list_of_orders_from_another_structure_or_filling": [{"order": "parallel spins", "energy_meV_per_magnetic_atom": 0}, {"order": "spins opposed in 1/3 of the Ta–Ta pairs at 8.09 Å", "energy_meV_per_magnetic_atom": 5.3}, {"order": "spins opposed in all of the Ta–Ta pairs at 8.09 Å", "energy_meV_per_magnetic_atom": 79}]}, "structure": {"cell": {"a": 11.474}, "sites": [["Cs", "8c", 0.25, 0.25, 0.25], ["Ta", "4a", 0, 0, 0], ["I", "24e", 0.2436, 0, 0]], "relaxed_in": "r²SCAN+rVV10", "starting_structure": "a calculated one, made by putting other elements into a structure from the Materials Project or the Crystallography Open Database and relaxing it with the learned potential PET-OMat"}, "ground_state": {"method": "r²SCAN+rVV10", "program": "dft", "energy_above_hull_meV_per_atom": 0}, "notes_on_the_results": {"notes": ["By their coarse meshes of k-points, the list's energies can be several meV off.", "The runs in the list of orders had another structure, spin state or filling of the orbitals than the ground state, so their energies don't measure the coupling of its spins.", "This is the lowest state found from 11 collinear starts. The list's distances and energies, per Ta, are from rougher runs with fewer k-points, on one structure close to the final one. With the two compared states relaxed and with the full k-points, the best other state lies 5.2 meV per Ta higher.", "Parallel spins gain 73 meV per Ta on leaving the crystal's symmetry, under which the electrons share a degenerate level's orbitals equally. That comes from filling some of those orbitals rather than others, together with the distortion, and mostly from the filling if the atoms hardly move.", "A distortion to a lower symmetry strains the crystal by up to 0.5%, which is averaged out in the structure that is given."]}}